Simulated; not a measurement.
{"formula": "MnCu4Zn", "space_group": "P4/mmm", "property": "magnetic ground state among collinear orders", "method": {"name": "r²SCAN", "program": "dft", "known_error": "On metals of V to Ni other than oxides and halides in our tests, it told rightly whether a magnet has a net moment or is an antiferromagnet in 82 of 96, made strong magnets' net moments 14% too large on average, and gave moments to 13 of 22 that have no magnetic order. Its competing phases and elements may have used any of our builds. Put on one zero, their energies agreed within 0.13 meV per atom in nine of ten, but about one magnetic run in fifty ended in another state."}, "notes": ["The moments are spins alone, and a site's is that within a sphere whose radius is about 0.4 of its atom's shortest bond.", "A label such as Cu2 counts that element's sites, in the structure's order.", "Plain r²SCAN's moments in the antiferromagnetic metals that we tested were about right where the measured ones are large, but 1 to 2 μB too high where those are about 2 μB or less. Plain r²SCAN also gives moments, small or large, to many metals that have no magnetic order."], "caution": "Some of these results are doubtful; see the notes after them.", "structure": {"cell": {"a": 3.017, "c": 8.155}, "sites": [["Mn", "1a", 0, 0, 0], ["Cu", "2g", 0, 0, 0.3333], ["Cu", "2h", 0.5, 0.5, 0.1724], ["Zn", "1d", 0.5, 0.5, 0.5]], "relaxed_in": "r²SCAN", "starting_structure": "a calculated one from the Alexandria database"}, "values": {"magnetic_order": "antiferromagnetic", "kind_of_order_is_decided_in_this_method": true, "net_moment_μB_per_formula_unit": 0.0, "site_moments_μB": {"Mn": [3.84, -3.84], "Cu2": [0.09, -0.09]}, "list_of_orders": [{"order": "the ground state's order (spins opposed in none of the Mn–Mn pairs at 2.99 Å, none at 4.23 Å and all at 8.30 Å)", "energy_meV_per_magnetic_atom": -13.0}, {"order": "spins opposed in none of the Mn–Mn pairs at 2.99 Å, none at 4.23 Å and half at 8.30 Å", "energy_meV_per_magnetic_atom": -9.5}, {"order": "parallel spins", "energy_meV_per_magnetic_atom": 0}, {"order": "spins opposed in half of the Mn–Mn pairs at 2.99 Å, half at 4.23 Å and none at 8.30 Å", "energy_meV_per_magnetic_atom": 55}, {"order": "spins opposed in all of the Mn–Mn pairs at 2.99 Å, none at 4.23 Å and all at 8.30 Å", "energy_meV_per_magnetic_atom": 73}]}, "ground_state": {"method": "r²SCAN", "program": "dft", "energy_above_hull_meV_per_atom": 38}, "notes_on_the_results": {"notes": ["By their coarse meshes of k-points, the list's energies can be several meV off.", "Spins are parallel out to 6.75 Å, and opposed in all of the Mn–Mn pairs at 8.16 Å and in none at 8.53 Å. The spins form alternating (001) layers, 8.2 Å apart.", "This is the lowest state found from eight collinear starts. The list's distances and energies, per Mn, are from rougher runs with fewer k-points, on the structure relaxed from parallel spins. With the two compared states relaxed and with the full k-points, this state lies 18.7 meV per Mn below parallel spins. The list leaves out further states, from +82 up."]}}